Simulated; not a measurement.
{"formula": "La8Ir5Pd", "space_group": "I-4", "property": "orbital make-up of the electronic states", "method": {"name": "r²SCAN, with Löwdin's projections of the states", "program": "our DFT code", "known_error": "In our tests on 61 crystals, our DFT code and VASP agreed within 0.05 eV on a centre and 1 point on a share nine times in ten, but another choice of orbitals often changes a share by 10 to 60% of itself, and typically moves a centre by 0.1 eV, or by 0.3 for an early metal's d and 0.7 for a metal's p."}, "notes": ["Our DFT code projects the states on free atoms' orbitals, made orthogonal by Löwdin's method, and our own script averages over energy, so counts and shares are approximate.", "A shell's centre is the mean energy of the middle 80% of its filled states, over all its element's atoms, and its marks are the means around their 10% and 90% points. Its count includes its share of the bonds, so a formally empty shell has one too.", "Energies are from the Fermi level, and states are counted down to −12 eV, or −17 for La 5d. A shell may have gaps between its marks, so its centre is a mean and needn't be a level. Weight in a distant band can pull a mark far out, and the centre too.", "Densities of states are of both spins, and are converged to about 5%, except beside narrow peaks and in dips. Those at the Fermi level are averaged over about 0.1 eV, so beside a steep edge they take in its tail.", "The rest of the states lies in shells that aren't named, such as most elements' outer s, or in no orbital, as between the atoms. Most metals' empty p shells aren't projected on, so their neighbours' counts and shares take in part of that weight.", "The d shell of La is wide enough to take in part of the neighbours' states, so its weight in the filled states and at the Fermi level can be too high.", "The f shell of La is empty in the free atom, so its count is mixed in from other states, and its weight in the filled states and at the Fermi level depends much on the projection.", "These states are calculated without spin–orbit coupling, which would split Ir 5d."], "values": {"filled_shells": {"La 5d": {"electrons_per_atom": 2.1, "centre_eV": -2.41, "lower_mark_eV": -3.6, "upper_mark_eV": -0.3}, "La 4f": {"electrons_per_atom": 0.2, "centre_eV": -2.05, "lower_mark_eV": -3.1, "upper_mark_eV": -0.4}, "Ir 5d": {"electrons_per_atom": 8.1, "centre_eV": -2.31, "lower_mark_eV": -3.2, "upper_mark_eV": -1.7}, "Pd 4d": {"electrons_per_atom": 9.3, "centre_eV": -3.3, "lower_mark_eV": -3.7, "upper_mark_eV": -2.5}}, "states_at_the_fermi_level_per_eV_per_atom": 0.52, "mean_states_per_eV_per_atom_in_ranges_from_the_fermi_level": {"−1.5 to 0 eV": 0.35, "−0.3 to 0 eV": 0.64, "0 to 0.3 eV": 0.26, "0 to 1.5 eV": 0.91}, "shares_at_the_fermi_level_percent": {"La 5d": 58, "Ir 5d": 12, "La 4f": 6, "Pd 4d": 1, "the rest": 23}, "states_at_the_fermi_level_per_eV_per_atom_of_its_element": {"La 5d": 0.53, "La 4f": 0.057, "Ir 5d": 0.17, "Pd 4d": 0.064}}, "structure": {"cell": {"a": 9.062, "c": 8.955}, "sites": [["La", "8g", 0.0568, 0.3033, 0.9281], ["La", "8g", 0.0588, 0.1871, 0.3213], ["Ir", "2a", 0, 0, 0], ["Ir", "8g", 0.1296, 0.2478, 0.623], ["Pd", "2c", 0, 0.5, 0.25]], "relaxed_in": "r²SCAN", "starting_structure": "a calculated one from the Alexandria database"}, "ground_state": {"method": "r²SCAN", "program": "our DFT code", "energy_above_hull_meV_per_atom": 0, "magnetic_order": "none"}, "notes_on_the_results": {"notes": ["Within 1.5 eV of the Fermi level the density of states, per eV and atom and averaged over about 0.1 eV, is highest (1.35) at the upper end of that range. Unaveraged, it is under 0.002, as in a gap or a very light band, from about −1.41 to −1.01 eV."]}, "run_times": {"this_property": ["Our DFT code, r²SCAN single point with density of states (14 atoms, 6×6×6 k-mesh, 11×11×11 k-mesh for the density of states): 2.2 min on 16 vCPUs (AMD EPYC)."]}}